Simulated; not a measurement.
{"formula": "BaPd2In", "space_group": "P6_3/mmc", "property": "orbital make-up of the electronic states", "method": {"name": "r²SCAN, with Löwdin's projections of the states", "program": "our DFT code", "known_error": "In our tests on 61 crystals, our DFT code and VASP agreed within 0.05 eV on a centre and 1 point on a share nine times in ten, but another choice of orbitals often changes a share by 10 to 60% of itself, and typically moves a centre by 0.1 eV, or by 0.3 for an early metal's d and 0.7 for a metal's p."}, "notes": ["Our DFT code projects the states on free atoms' orbitals, made orthogonal by Löwdin's method, and our own script averages over energy, so counts and shares are approximate.", "A shell's centre is the mean energy of the middle 80% of its filled states, over all its element's atoms, and its marks are the means around their 10% and 90% points. Its count includes its share of the bonds, so a formally empty shell has one too.", "Energies are from the Fermi level, and states are counted down to −12 eV, or −17 for Ba 5p, In 5s and In 5p. A shell may have gaps between its marks, so its centre is a mean and needn't be a level. Weight in a distant band can pull a mark far out, and the centre too.", "Densities of states are of both spins, and are converged to about 5%, except beside narrow peaks and in dips. Those at the Fermi level are averaged over about 0.1 eV, so beside a steep edge they take in its tail.", "The rest of the states lies in shells that aren't named, such as most elements' outer s, or in no orbital, as between the atoms. Most metals' empty p shells aren't projected on, so their neighbours' counts and shares take in part of that weight.", "The empty d shell of Ba is projected on for the shares, and not for the counts.", "The d shell of Ba is wide enough to take in part of the neighbours' states, so its weight at the Fermi level can be too high.", "These states are calculated without spin–orbit coupling, which would split Ba 5p and In 5p."], "structure": {"cell": {"a": 4.664, "c": 11.061}, "sites": [["Ba", "2c", "1/3", "2/3", 0.25], ["Pd", "4f", "1/3", "2/3", 0.541], ["In", "2a", 0, 0, 0]], "relaxed_in": "r²SCAN", "starting_structure": "a calculated one from the Open Quantum Materials Database"}, "values": {"filled_shells": {"Ba 5p": {"electrons_per_atom": 6.0, "centre_eV": -13.87, "lower_mark_eV": -14.0, "upper_mark_eV": -13.7}, "Pd 4d": {"electrons_per_atom": 9.5, "centre_eV": -2.79, "lower_mark_eV": -4.0, "upper_mark_eV": -1.7}, "In 5s": {"electrons_per_atom": 1.4, "centre_eV": -5.84, "lower_mark_eV": -7.1, "upper_mark_eV": -1.6}, "In 5p": {"electrons_per_atom": 2.3, "centre_eV": -2.45, "lower_mark_eV": -4.9, "upper_mark_eV": -0.3}}, "states_at_the_fermi_level_per_eV_per_atom": 0.51, "mean_states_per_eV_per_atom_in_ranges_from_the_fermi_level": {"−1.5 to 0 eV": 0.41, "−0.3 to 0 eV": 0.5, "0 to 0.3 eV": 0.48, "0 to 1.5 eV": 0.58}, "shares_at_the_fermi_level_percent": {"In 5p": 34, "Ba 5d": 24, "Pd 4d": 21, "In 5s": 2, "the rest": 19}, "states_at_the_fermi_level_per_eV_per_atom_of_its_element": {"Ba 5d": 0.49, "Pd 4d": 0.22, "In 5s": 0.05, "In 5p": 0.68}}, "ground_state": {"method": "r²SCAN", "program": "our DFT code", "energy_above_hull_meV_per_atom": 16, "magnetic_order": "none"}, "notes_on_the_results": {"notes": ["Within 1.5 eV of the Fermi level the density of states, per eV and atom and averaged over about 0.1 eV, is highest (0.90) at +1.45 eV. Within 1.5 eV of the Fermi level it is lowest (0.33) at −0.50 eV.", "The remaining notes are on the crystal's structure and ground state.", "The crystal lies 16 meV per atom above another structure of this formula, one from OQMD in space group Pmmn."]}, "run_times": {"this_property": ["Our DFT code, r²SCAN single point with density of states, 2 runs (8 atoms, 324 k-points, 1,536-point k-mesh for the density of states): 73 to 77 s each on 4 vCPUs (Intel Xeon).", "Of these, the runs added for the analysis of the shells (methods run: r²SCAN) used 5.1 vCPU-minutes.", "Of these, the runs added for the analysis of the Fermi level (methods run: r²SCAN) used 4.9 vCPU-minutes.", "A calculation may also rest on runs that weren't added for it."]}}